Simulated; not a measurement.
{"formula": "C4H24Cl7LuN4", "space_group": "Pba2", "property": "Bader charges", "method": {"name": "r²SCAN+rVV10, with Bader's analysis of the density", "program": "our DFT code", "known_error": "In our tests on over 100 crystals, our DFT code's and VASP's mean charges of an element differed by 0.01 e in the median, and by about 0.3 e at most, in perchlorates, where our DFT code's match a calculation with all the electrons."}, "notes": ["Sites are numbered by element in the order of the structure's list, and are given only where an element's atoms differ by 0.05 e or more.", "A Bader charge is not an oxidation state: in a salt it's usually smaller, and in an alloy it also counts how the atoms share the space.", "Our own script averages the atoms' charges, and gives any maximum of the density on a bond between two like atoms of a non-metal or metalloid to those atoms.", "The remaining notes are on the crystal's structure and ground state.", "In a crystal of molecules, the gap in r²SCAN+rVV10 was typically 35 to 45% narrower than by G₀W₀ in our tests."], "values": {"mean_charges_e": {"N": -1.13, "H": 0.28, "Lu": 2.12, "C": 0.26, "Cl": -0.76}, "charges_of_unlike_sites_e": {"H1": 0.08, "H2": 0.48, "H3": 0.48, "H4": 0.08, "H5": 0.08, "H6": 0.07, "H7": 0.47, "H8": 0.48, "H9": 0.48, "H10": 0.49, "H11": 0.08, "H12": 0.08}, "mean_basin_volumes_Å3": {"N": 13.3, "H": 4.7, "Lu": 13.1, "C": 10.0, "Cl": 33.5}}, "structure": {"cell": {"a": 9.9, "b": 12.447, "c": 7.491}, "sites": [["N", "4c", 0.1026, 0.3409, 0], ["N", "4c", 0.1983, 0.0673, 0.3826], ["H", "4c", 0.0347, 0.6368, 0.7899], ["H", "4c", 0.0616, 0.2685, 0.0385], ["H", "4c", 0.0627, 0.3993, 0.0834], ["H", "4c", 0.1186, 0.2972, 0.7311], ["H", "4c", 0.1196, 0.4381, 0.772], ["H", "4c", 0.1231, 0.2213, 0.4399], ["H", "4c", 0.1443, 0.0632, 0.2663], ["H", "4c", 0.1475, 0.0231, 0.4776], ["H", "4c", 0.2049, 0.3381, 0.0239], ["H", "4c", 0.2092, 0.5309, 0.3595], ["H", "4c", 0.2125, 0.718, 0.3401], ["H", "4c", 0.2336, 0.6818, 0.568], ["Lu", "2a", 0, 0, 0.8939], ["C", "4c", 0.074, 0.3618, 0.8083], ["C", "4c", 0.2202, 0.1805, 0.4364], ["Cl", "2b", 0, 0.5, 0.3097], ["Cl", "4c", 0.0807, 0.8651, 0.1426], ["Cl", "4c", 0.0905, 0.8775, 0.6511], ["Cl", "4c", 0.228, 0.0971, 0.9332]], "relaxed_in": "r²SCAN+rVV10", "starting_structure": "a calculated one from the Materials Project"}, "ground_state": {"method": "r²SCAN+rVV10", "program": "our DFT code", "energy_above_hull_meV_per_atom": 43, "magnetic_order": "none"}, "notes_on_the_results": {"notes": ["The remaining notes are on the crystal's structure and ground state.", "The crystal's relaxation began in space group P2 with 80 atoms in the primitive cell, and ended within 0.03 Å of the higher symmetry of space group Pba2."]}, "run_times": {"this_property": ["Our DFT code, r²SCAN+rVV10 single point with Bader charges (80 atoms, 48 k-points): 69 s on 16 vCPUs (Intel Xeon)."]}}